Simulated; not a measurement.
{"formula": "C", "space_group": "R-3m", "property": "Seebeck coefficient against doping and temperature", "of": {"carriers": "holes"}, "method": {"name": "Boltzmann equation at a constant relaxation time, on r²SCAN's bands with spin–orbit coupling and without rVV10", "program": "The DFT code and BoltzTraP2 26.3.1", "known_error": "In our tests on six undoped semimetals at 300 K, it had the wrong sign in four, and missed the measured coefficients by 9 to 177 μV/K. In later tests with the DFT code on ScAs and WSi₂, whose bands overlap by over 1 eV, it had the right signs, and missed their small coefficients by up to 7 μV/K. In our tests on 18 doped crystals with gaps under 1 eV in r²SCAN, it missed 76 measured coefficients by 24 μV/K in the median, and nine in ten by under 100."}, "notes": ["BoltzTraP2 interpolated the bands from 318 k-points that symmetry leaves distinct, and misses further points near the edges by about 6 meV.", "Each mass is that of one parabolic band with as many holes and the same conductivity or Seebeck coefficient. Those are of the holes alone, and count the undoped crystal's own among them.", "The values without an axis are for grains of all orientations side by side.", "While one sign of carrier conducts, the coefficient depends on how the relaxation time changes with energy, and not on its length. The second set of values has scattering in proportion to the density of states, which in doped crystals missed measurements by more, nearly always falling short, and sometimes had the wrong sign. Among undoped semimetals it had the measured sign in CoSi, NbP, NbAs, TaAs and ScAs, but on r²SCAN's bands not in Fe₂VAl.", "Doping only moves the Fermi level in the static crystal's bands, which is crude at 10²¹ per cm³. Phonon drag and polarons are left out, and whether the crystal can be so doped or so heated isn't calculated."], "caution": "Some of these results are doubtful; see the notes after them.", "structure": {"cell": {"a": 2.455, "c": 20.621}, "sites": [["C", "6c", 0, 0, 0.0811], ["C", "6c", 0, 0, 0.2523]], "relaxed_in": "r²SCAN+rVV10", "starting_structure": "a calculated one from the Materials Project"}, "values": {"net_doping_per_cm3": [1e+18, 1e+19, 1e+20, 1e+21], "seebeck_coefficient_microvolt_per_K": {"300 K": [-3, 7, 58, 18], "600 K": [-3, 3, 50, 34], "900 K": [-2, 2, 39, 48]}, "seebeck_coefficient_with_scattering_by_density_of_states_microvolt_per_K": {"300 K": [-26, -13, 62, 6], "600 K": [-20, -14, 37, 7], "900 K": [-14, -11, 18, 9]}, "seebeck_coefficient_by_axis_microvolt_per_K": {"a": {"300 K": [-4, 7, 58, 18], "600 K": [-4, 2, 49, 34], "900 K": [-3, 1, 39, 48]}, "c": {"300 K": [14, 22, 61, 17], "600 K": [20, 26, 67, 33], "900 K": [26, 30, 63, 48]}}, "conductivity_over_relaxation_time_1e18_per_ohm_m_s": {"300 K": [17, 17, 25, 120], "600 K": [26, 26, 30, 120], "900 K": [33, 33, 35, 110]}, "conductivity_over_relaxation_time_by_axis_1e18_per_ohm_m_s": {"a": {"300 K": [25, 25, 36, 170], "600 K": [38, 37, 43, 170], "900 K": [48, 48, 51, 160]}, "c": {"300 K": [1.6, 1.6, 2.3, 12], "600 K": [2.2, 2.3, 2.8, 12], "900 K": [2.9, 2.9, 3.3, 12]}}, "undoped_seebeck_coefficient_microvolt_per_K": {"300 K": -4, "600 K": -4, "900 K": -3}, "undoped_seebeck_coefficient_with_scattering_by_density_of_states_microvolt_per_K": {"300 K": -27, "600 K": -21, "900 K": -14}, "undoped_seebeck_coefficient_by_axis_microvolt_per_K": {"a": {"300 K": -5, "600 K": -5, "900 K": -3}, "c": {"300 K": 13, "600 K": 19, "900 K": 26}}, "undoped_conductivity_over_relaxation_time_1e18_per_ohm_m_s": {"300 K": 17, "600 K": 26, "900 K": 33}, "undoped_conductivity_over_relaxation_time_by_axis_1e18_per_ohm_m_s": {"a": {"300 K": 25, "600 K": 38, "900 K": 48}, "c": {"300 K": 1.6, "600 K": 2.2, "900 K": 2.9}}, "undoped_carriers_of_each_sign_per_cm3": {"300 K": 3.2e+19, "600 K": 5.6e+19, "900 K": 8.1e+19}, "fermi_level_below_the_valence_band_top_eV": {"300 K": [0.02, 0.03, 0.08, 0.54], "600 K": [0.02, 0.02, 0.08, 0.53], "900 K": [0.01, 0.02, 0.08, 0.52]}, "conductivity_mass_in_electron_masses": {"300 K": [0.12, 0.12, 0.13, 0.24], "600 K": [0.13, 0.13, 0.14, 0.24], "900 K": [0.15, 0.15, 0.16, 0.25]}, "seebeck_mass_in_electron_masses": {"300 K": [0.75, 0.74, 0.64, 0.6], "600 K": [0.59, 0.59, 0.53, 0.56], "900 K": [0.52, 0.52, 0.49, 0.54]}, "highest_power_factor_over_relaxation_time_1e10_W_per_m_K2_s": {"300 K": 8.7, "600 K": 14, "900 K": 26}, "doping_at_that_power_factor_per_cm3": {"300 K": 1e+20, "600 K": 9e+20, "900 K": 9e+20}, "seebeck_coefficient_at_that_power_factor_microvolt_per_K": {"300 K": 57, "600 K": 37, "900 K": 51}, "overlap_of_these_bands_eV": 0.05}, "ground_state": {"method": "r²SCAN+rVV10", "program": "dft", "energy_above_hull_meV_per_atom": 6, "magnetic_order": "none"}, "notes_on_the_results": {"notes": ["The undoped crystal's own electrons and holes change the coefficient by 10 μV/K or more up to 10²⁰ per cm³ at 300 K, up to 10²⁰ at 600 K and up to 10²⁰ at 900 K, and the second set's often at heavier doping and lower temperature too. Those values, of which some even have their sign reversed, hang on the overlap, and on giving electrons and holes the same relaxation time. r²SCAN can close a real gap. HSE06 gives these bands no gap.", "The bands have an overlap of 0.05 eV, against an overlap of 0.06 eV without spin–orbit coupling. A narrow gap or an overlap can change much with the method, and these results with it.", "Within 0.3 eV of their top, the valence bands have maxima at a point near k = (0.32, 0.33, 0.12) (6 valleys). Here k is in the reciprocal axes of the conventional cell. Valleys with a barrier of under 15 meV between them count as one.", "If the real crystal has a gap, even HSE06 may leave it too narrow or closed, since the structure was relaxed without one, which can move the bonds that set it.", "The undoped values hang on the overlap, and the coefficient above all on the assumption that electrons and holes have the same relaxation time.", "The highest power factor is sought among the dopings of 10¹⁷ to 10²¹ per cm³ that give the coefficient the carriers' own sign, and leave the Fermi level within 0.5 eV of the overlap. At 300, 600 and 900 K its coefficient is under 100 μV/K in size, so the carriers' own conduction of heat would leave a poor thermoelectric.", "The remaining notes are on the crystal's structure and ground state.", "The crystal's relaxation moved far from the starting structure.", "Another structure of this formula, a measured one (COD 1200018) in space group R-3m too but with its atoms arranged differently, lies 6 meV per atom below the crystal.", "The ground state's bands, in r²SCAN+rVV10, touch or overlap only slightly, and that functional can close a real gap."]}, "run_times": {"this_property": ["r²SCAN single point, 2 runs (4 atoms): 4 s (338 k-points) and 5 s (1,323 k-points) on 4 vCPUs (AMD EPYC).", "r²SCAN single point with band energies, 4 runs (4 atoms, 722 k-points): from 4 s (bands at 10 k-points) to 6 s (bands at 339 k-points) on 4 vCPUs (AMD EPYC), summing to 18 s.", "r²SCAN single point with band energies (4 atoms, 722 k-points, bands at 1,918 k-points): 6 s on 16 vCPUs (AMD EPYC).", "r²SCAN+SOC single point with band energies, 3 runs (4 atoms, 675 k-points): from 7 s (bands at 132 k-points) to 9 s (bands at 140 k-points) on 4 vCPUs (AMD EPYC), summing to 23 s.", "BoltzTraP2, band interpolation and Boltzmann transport (4 atoms, 4 bands, 318 irreducible k-points): 11 s on 4 vCPUs (AMD EPYC).", "BoltzTraP2, band interpolation and search for valleys (4 atoms, 4 bands, 318 irreducible k-points): 12 s on 4 vCPUs (AMD EPYC).", "Together these used 6.5 vCPU-minutes."]}}